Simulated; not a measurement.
{"formula": "NaBa2Al2H11", "space_group": "I4/mmm", "property": "relaxed structure and formation energy", "method": {"name": "r²SCAN", "program": "dft", "known_error": "On compounds other than oxides and halides in our tests, it missed measured formation enthalpies by 0.06 eV per atom and volumes by 1.6% on average. Its competing phases and elements may have used any of our builds. Put on one zero, their energies agreed within 0.13 meV per atom in nine of ten, but about one magnetic run in fifty ended in another state."}, "notes": ["A learned potential took the relaxation's first steps, and DFT finished it. No distortion of lower symmetry was looked for, except any that an order of spins or orbitals brings, so the crystal may be unstable against one.", "The hull is built from a list of measured and predicted phases of these elements, in the same method. Most of those were relaxed by a learned potential and then loosely by DFT, which in a few left the potential's cell as it was.", "The formation energy leaves out zero-point energy, which matters with so much hydrogen.", "A label such as H1 counts that element's sites, in the structure's order.", "The formation energy is relative to bcc Na, bcc Ba, fcc Al and H₂ molecules.", "Our list of phases has no other structure of this formula, so none was compared.", "The gap in r²SCAN is typically 20 to 30% too narrow, by our tests."], "values": {"formation_energy_eV_per_atom": -0.397, "energy_above_hull_meV_per_atom": 26, "cohesive_energy_eV_per_atom": 2.77, "band_gap_eV": 3.06, "gap_is_direct": false, "least_direct_gap_eV": 3.07, "density_g_per_cm3": 2.72, "volume_Å3_per_atom": 13.86, "magnetic_order": "none", "dimensions_of_bonding": 3, "is_polar": false, "nearest_neighbours_Å": {"Al–H": 1.64, "Ba–H": 2.69, "Na–H": 2.81}, "neighbours": {"Na": "8 H at 2.81 Å [NaH₈ cube]", "Ba": "12 H (8 at 2.69 and 4 at 2.79 Å) [BaH₁₂ cuboctahedron]", "Al": "6 H (1 at 1.64, 4 at 1.75 and 1 at 1.79 Å) [AlH₆ octahedron, angles 87 to 93°]", "H1": "2 Al at 1.64 Å (180° apart)", "H2": "1 Al at 1.79 Å and 4 Ba at 2.79 Å", "H3": "1 Al at 1.75 Å, 2 Ba at 2.69 Å and 1 Na at 2.81 Å"}, "shortest_distances_of_other_pairs_Å": {"Al–Al": 3.29, "Ba–Al": 3.39, "Ba–Ba": 3.95}, "lowest_mixture_of_other_formulas": [{"formula": "BaAlH5", "space_group": "Pna2_1", "share_of_atoms": 0.583, "formation_energy_eV_per_atom": -0.441, "structure_is_from": "the Materials Project"}, {"formula": "Ba2AlH7", "space_group": "C2/c", "share_of_atoms": 0.208, "formation_energy_eV_per_atom": -0.532, "structure_is_from": "the Materials Project"}, {"formula": "Na3AlH6", "space_group": "P2_1/c", "share_of_atoms": 0.208, "formation_energy_eV_per_atom": -0.265, "structure_is_from": "the Materials Project"}], "energy_above_that_mixture_meV_per_atom": 26}, "structure": {"cell": {"a": 5.581, "c": 14.243}, "sites": [["Na", "2a", 0, 0, 0], ["Ba", "4d", 0, 0.5, 0.25], ["Al", "4e", 0, 0, 0.3846], ["H", "2b", 0, 0, 0.5], ["H", "4e", 0, 0, 0.2588], ["H", "16m", 0.2212, 0.2212, 0.3774]], "relaxed_in": "r²SCAN", "before_relaxation": {"source": "a calculated one, made by putting other elements into a structure from the Materials Project or the Crystallography Open Database and relaxing it with the learned potential PET-OMat", "space_group": "I4/mmm", "cell": {"a": 5.627, "c": 14.319}, "sites": [["Na", "2a", 0, 0, 0], ["Ba", "4d", 0, 0.5, 0.25], ["Al", "4e", 0, 0, 0.3834], ["H", "2b", 0, 0, 0.5], ["H", "4e", 0, 0, 0.2571], ["H", "16m", 0.2208, 0.2208, 0.3769]]}}, "notes_on_the_results": {"notes": ["Through its 8 H, Na shares edges with 8 Ba, and corners with 8 Al. Through its 12 H, Ba shares faces with 4 Ba and 4 Al, edges with 4 Na, and corners with 4 Ba. Through its 6 H, Al shares faces with 4 Ba, and corners with 4 Na and 1 Al (Al–H–Al 180°).", "No moments survive from a start with parallel spins.", "The band gap is indirect, from Γ to the zone-boundary point k = (0.5, 0.5, 0). The least direct gap lies at Γ. Here k is in the reciprocal axes of the conventional cell."]}, "run_times": {"relaxation_and_ground_state": ["The learned potential PET-MAD, first guess at the structure, which DFT may not use (16 atoms): 12 s on 4 vCPUs (AMD EPYC).", "r²SCAN single point (16 atoms, 75 k-points, spin-polarised): 3 s on one H100 GPU.", "r²SCAN relaxation, 2 runs (16 atoms): 7 s (75 k-points, 6 steps) and 8 s (200 k-points, 2 steps) on 4 vCPUs (Intel Xeon 6975P-C).", "r²SCAN single point with band energies, 2 runs (16 atoms, 75 k-points): 11 s (bands at 6 k-points) and 12 s (bands at 50 k-points) on 4 vCPUs.", "r²SCAN single point with band energies (16 atoms, 75 k-points, bands at 23 k-points): 3 s on one H100 GPU.", "Together these used 3.3 vCPU-minutes and 5 s of an H100."]}}